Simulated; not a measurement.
{"formula": "Bi3Te4", "space_group": "C2/m", "property": "orbital make-up of the electronic states", "method": {"name": "r²SCAN+rVV10, with Löwdin's projections of the states", "program": "our DFT code", "known_error": "In our tests on 61 crystals, our DFT code and VASP agreed within 0.05 eV on a centre and 1 point on a share nine times in ten, but another choice of orbitals often changes a share by 10 to 60% of itself, and typically moves a centre by 0.1 eV, or by 0.3 for an early metal's d and 0.7 for a metal's p."}, "notes": ["Our DFT code projects the states on free atoms' orbitals, made orthogonal by Löwdin's method, and our own script averages over energy, so counts and shares are approximate.", "A shell's centre is the mean energy of the middle 80% of its filled states, over all its element's atoms, and its marks are the means around their 10% and 90% points. Its count includes its share of the bonds, so a formally empty shell has one too.", "Energies are from the Fermi level, and states are counted down to −17 eV. A shell may have gaps between its marks, so its centre is a mean and needn't be a level. Weight in a distant band can pull a mark far out, and the centre too.", "Densities of states are of both spins, and are converged to about 5%, except beside narrow peaks and in dips. Those at the Fermi level are averaged over about 0.1 eV, so beside a steep edge they take in its tail.", "The rest of the states lies in shells that aren't named, such as most elements' outer s, or in no orbital, as between the atoms.", "These states are calculated without spin–orbit coupling, which would split Bi 6p and Te 5p."], "values": {"filled_shells": {"Bi 6s": {"electrons_per_atom": 2.0, "centre_eV": -11.52, "lower_mark_eV": -13.5, "upper_mark_eV": -5.7}, "Bi 6p": {"electrons_per_atom": 2.7, "centre_eV": null, "lower_mark_eV": null, "upper_mark_eV": -1.4}, "Te 5s": {"electrons_per_atom": 1.9, "centre_eV": -11.52, "lower_mark_eV": -13.3, "upper_mark_eV": -8.3}, "Te 5p": {"electrons_per_atom": 4.3, "centre_eV": -3.04, "lower_mark_eV": -5.7, "upper_mark_eV": -1.6}}, "states_at_the_fermi_level_per_eV_per_atom": 0.38, "mean_states_per_eV_per_atom_in_ranges_from_the_fermi_level": {"−1.5 to 0 eV": 0.21, "−0.3 to 0 eV": 0.28, "0 to 0.3 eV": 0.44, "0 to 1.5 eV": 0.61}, "shares_at_the_fermi_level_percent": {"Bi 6p": 69, "Te 5p": 20, "Te 5s": 7, "Bi 6s": 1, "the rest": 3}, "states_at_the_fermi_level_per_eV_per_atom_of_its_element": {"Bi 6s": 0.007, "Bi 6p": 0.61, "Te 5s": 0.045, "Te 5p": 0.13}}, "structure": {"cell": {"a": 16.607, "b": 4.321, "c": 7.822, "beta": 113.48}, "sites": [["Bi", "2a", 0, 0, 0], ["Bi", "4i", 0.2594, 0, 0.2781], ["Te", "4i", 0.1242, 0, 0.4586], ["Te", "4i", 0.371, 0, 0.0271]], "relaxed_in": "r²SCAN+rVV10", "starting_structure": "a calculated one from the Alexandria database"}, "ground_state": {"method": "r²SCAN+rVV10", "program": "our DFT code", "energy_above_hull_meV_per_atom": 107, "magnetic_order": "none"}, "notes_on_the_results": {"notes": ["Part of Bi 6p lies far down, among the s bands, which pull its lower mark down to −9.4 eV, and can pull its centre too, which comes out at −4.13 eV, so neither is given as a value.", "Within 1.5 eV of the Fermi level the density of states, per eV and atom and averaged over about 0.1 eV, is highest (0.90) at the upper end of that range. Unaveraged, it is under 0.002, as in a gap or a very light band, from about −1.08 to −0.83 eV.", "The remaining notes are on the crystal's structure and ground state.", "Another structure of this formula, one built by analogy with a form of Bi₃Se₄, in space group R-3m, lies 37 meV per atom below the crystal.", "Spin–orbit coupling takes the ground state's density of states at the Fermi level from 0.38 to 0.50 per eV per atom."]}, "run_times": {"this_property": ["Our DFT code, r²SCAN+rVV10 single point with density of states (7 atoms, 405 k-points, 2,304-point k-mesh for the density of states): 57 s on 16 vCPUs (AMD EPYC)."]}}